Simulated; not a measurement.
{"property": "hyperfine couplings of a paramagnetic defect, as ESR and ENDOR would see them", "host": "monoclinic HfO₂", "formula": "HfO2", "defect": "In on a site of Hf next to Sc on a site of Hf", "symbol": "In_Hf–Sc_Hf", "charge": -1, "spin_S": "1/2", "method": "Every coupling is calculated by DFT, and not measured, in the plane-wave PAW program VASP 6.6.1 (a patched build), with the tensors as in Szász, Hornos, Marsman and Gali (Phys. Rev. B 88, 075202). Each is under its method's name: the screened hybrid HSE06; DD-PBE0, an unscreened hybrid with a share of 1/ε∞ = 0.22 of exact exchange (with ε∞ from r²SCAN in our DFT code); the meta-GGA r²SCAN; or the GGA PBEsol. With less exact exchange a trapped carrier tends to spread further. The cell has 144 sites, on r²SCAN's lattice from our DFT code, with the Γ point alone, a cutoff of 400 eV and the PAW files Hf_sv, In_d, O and Sc_sv. The starting structure and the spin came from an earlier search over sites, shapes and spins, in r²SCAN and HSE06 in our DFT code. HSE06 relaxed it at that spin, aiming at forces under 0.05 eV/Å. Each method was then made self-consistent at that one structure and spin, from HSE06's orbitals. The contact term includes VASP's perturbative term for the core's polarisation at O and Sc, which VASP finds with a GGA's potential in every method. It leaves out the frozen core's polarisation at Hf and In. No quadrupole coupling is given for Hf, as the field gradient there depends too much on the PAW file or on spin–orbit coupling. The calculation is scalar-relativistic, with no spin–orbit coupling, and so has no g shift and no orbital term. It has no vibrations either. Nuclear spins, moments and abundances are from EasySpin's table, after Stone (IAEA INDC(NDS)-0658 and 0650).", "lab_check": "For nuclei other than transition-metal guests' own, the method passed its check against 73 measured couplings of 45 centres: HSE06's median error in a coupling's size was 7%, with 65 within 30%. DD-PBE0's was 7%, r²SCAN's 10% and PBEsol's 19%. HSE06's median error in 16 measured quadrupole couplings' sizes was 8%, and 58 of 71 centres had the point group of their source's model. Signs weren't checked, and many of the measured values were read from abstracts or from others' tables. Another 8 measured centres have no finished calculation.", "known_error": "In tests in HSE06 on a few centres, the largest coupling of the atom with the most spin changed by up to 7% in a cell twice as large (5 centres, in SiC, AlN, Si₃N₄ and HfO₂), by up to 3% with a higher cutoff and finer grids (9 centres), and by under 1% when relaxed further (10). In the first two of those tests, weaker couplings changed by up to 11% and 6%. All of those were at the Γ point. For five more centres in smaller cells of InGaZnO₄, In₂O₃ and ZnO, three of them at a mean-value point, the higher cutoff and finer grids changed none by over 4%. In narrower gaps the spin reaches further, and the errors are larger: for Se⁺ in Si, in PBEsol, 512 sites on a mesh changed the nearest Si's coupling by about 20%, and a weaker one by over a factor of two. Each PAW file was tested on a few small radicals or free ions, against all-electron X2C in PySCF in the same functional, with the coupling's operator by our own code. Each isotope below has VASP's error in a for the worst test with s-like spin, and for the worst with pure p or d spin, whose a comes from polarisation alone, where there was such a test. Those errors are percentages of the all-electron HSE06 value, and a positive one lies on the side away from zero. With p or d spin, much of r²SCAN's and PBEsol's difference from HSE06 in a is this error in the core's treatment, so b and the atoms' spins compare the functionals more fairly. The field gradients weren't tested in that way. Quadrupole couplings of B, Zn, Ga, Ge and In may be somewhat off. Searching 61 defects again, with three times the random moves, found a lower state at 7 of their 183 stable charges (4%).", "definitions": "Couplings are for H = S·A·I, with the state's whole spin S, and include the sign of the isotope's magnetic moment. The isotropic part a is the contact term. The axial part b is half of the dipolar principal value of largest size, so an axial tensor has a + 2b along its axis and a − b across it. At g = 2, 28.0 MHz splits a line by 1 mT. Vzz is the electric field gradient's principal value of largest size, and η is |Vxx − Vyy|/|Vzz|. In the methods other than HSE06, b and Vzz are from the principal values whose axes lie nearest to HSE06's. An atom's spin is the net spin, in electrons, of all the space that is nearer to it than to any other atom, so a vacancy's is shared among its neighbours. The parts by angular momentum are those within its PAW sphere, which misses much of a diffuse orbital and can take in some of a neighbour's. Places are in Å from the defect's middle. They and the axes are in the Cartesian frame of the primitive cell below. A small v is a vacancy.", "notes": ["The search met a lower state, at this charge or another, in which the host had rearranged further or another defect had formed. That state wasn't taken as a start."], "structure_in_HSE06": {"in_words": "One In lies on a 7-fold site of Hf, with 7 O at 2.10 to 2.40 Å. One Sc lies on a 7-fold site of Hf, with 7 O at 2.09 to 2.26 Å. Those two atoms are 3.54 Å apart.", "atoms_as_element_x_y_z_spin": ["In 0.24 -1.16 -1.31 0.00", "Sc -0.24 1.16 1.31 -0.01", "O 1.53 2.23 1.63 0.00", "O 1.08 -0.39 0.79 0.72", "O 2.04 -2.18 -0.94 0.03", "O 1.42 0.46 -2.00 0.03", "O -0.86 2.59 -0.13 0.00", "O -0.44 -2.60 -2.76 0.00", "O 0.66 0.28 3.06 0.21", "O -1.30 2.64 2.52 0.00", "O -1.32 0.02 -0.31 0.01", "O -1.79 -0.06 2.33 0.00", "O -0.87 -2.70 -0.08 0.00", "O -0.94 0.00 -3.02 0.00"]}, "spin_on_all_atoms_by_element": {"HSE06": {"Hf": -0.01, "In": 0.0, "O": 1.03, "Sc": -0.01}, "DD-PBE0": {"Hf": -0.01, "In": 0.0, "O": 1.02, "Sc": -0.01}, "r²SCAN": {"Hf": -0.02, "In": 0.0, "O": 1.03, "Sc": -0.01}, "PBEsol": {"Hf": -0.01, "In": 0.0, "O": 1.02, "Sc": -0.01}}, "isotopes": {"¹¹⁵In": {"I": "9/2", "γ/2π_MHz/T": 9.386, "Q_barn": 0.77, "natural_abundance_percent": 95.71, "tests_on_radicals": {"with s-like spin": {"all_electron_a_in_HSE06_MHz": 3007, "VASP's_error_percent": {"HSE06": -3, "r²SCAN": 0, "PBEsol": 1}}, "with pure p spin": {"all_electron_a_in_HSE06_MHz": -489, "VASP's_error_percent": {"HSE06": -3, "r²SCAN": 2, "PBEsol": -2}}, "VASP's_error_in_b_in_HSE06_percent": 0}}, "⁴⁵Sc": {"I": "7/2", "γ/2π_MHz/T": 10.359, "Q_barn": -0.22, "natural_abundance_percent": 100.0, "tests_on_radicals": {"with pure d spin": {"all_electron_a_in_HSE06_MHz": -230, "VASP's_error_percent": {"HSE06": 3, "r²SCAN": -24, "PBEsol": 4}}, "with s-like spin": {"all_electron_a_in_HSE06_MHz": 1569, "VASP's_error_percent": {"HSE06": -4, "r²SCAN": 1, "PBEsol": -4}}, "VASP's_error_in_b_in_HSE06_percent": 13}}, "¹⁷O": {"I": "5/2", "γ/2π_MHz/T": -5.774, "Q_barn": -0.0256, "natural_abundance_percent": 0.038, "tests_on_radicals": {"with s-like spin": {"all_electron_a_in_HSE06_MHz": -275, "VASP's_error_percent": {"HSE06": 3, "r²SCAN": 15, "PBEsol": 6}}, "with pure p spin": {"all_electron_a_in_HSE06_MHz": -58.8, "VASP's_error_percent": {"HSE06": 5, "r²SCAN": 69, "PBEsol": 19}}, "VASP's_error_in_b_in_HSE06_percent": 2}}, "¹⁷⁷Hf": {"I": "7/2", "γ/2π_MHz/T": 1.728, "Q_barn": 3.37, "natural_abundance_percent": 18.6, "tests_on_radicals": {"with pure d spin": "none", "with s-like spin": {"all_electron_a_in_HSE06_MHz": 511, "VASP's_error_percent": {"HSE06": 10, "r²SCAN": 10, "PBEsol": 12}}, "VASP's_error_in_b_in_HSE06_percent": -7}}}, "about_the_shells": "No symmetry was imposed on the runs. The approximate point group has those of the crystal's operations that keep the nearby atoms within 0.07 Å (0.2 Å in a flexible network, if its bonds match), and the main spins and their couplings within 15%, in HSE06 or on a mesh if one was run. Spins and tensors are averaged over it, since the supercell and its k-point often have less symmetry than the defect. Where they split like nuclei by more than that, the group found is too low. A shell is the nuclei of one element that lie about as far from the defect's middle and whose principal values match within about 5% of the largest, by symmetry or by chance. Its values are their mean, and its place, neighbours and axis are those of one of them. Only the defect's own atoms, those with the most spin and the most strongly coupled are given, and none that lies nearly as close to the defect's image in the next cell. The values are for one frozen structure, whose spin can be gathered on fewer atoms than ESR finds. A real centre that hops or tunnels between like distortions shows their average, and one on another of the host's sites may differ.", "approximate_point_group": "C1", "shells": [{"nucleus": "¹¹⁵In", "count": 1, "role": "the defect's own", "place_Å": "0.24 -1.16 -1.31", "from_the_nearest_atom_with_the_most_spin_Å": 2.4, "neighbours": "7 O at 2.10 to 2.40 Å", "spin_on_each_atom": {"HSE06": 0.002, "DD-PBE0": 0.002, "r²SCAN": 0.001, "PBEsol": 0.003}, "spin_in_its_sphere_in_HSE06": {"s": -0.006, "p": -0.003, "d": 0.007}, "isotropic_a_MHz": {"HSE06": -146, "DD-PBE0": -143, "r²SCAN": -145, "PBEsol": -93.0}, "axial_b_MHz": {"HSE06": 4.17, "DD-PBE0": 4.12, "r²SCAN": 3.48, "PBEsol": 3.42}, "principal_values_in_HSE06_MHz": [-152, -150, -138], "axis_of_b_in_HSE06": "0.21 0.28 0.94", "quadrupole_coupling_eQVzz/h_MHz": {"HSE06": 155, "DD-PBE0": 154, "r²SCAN": 144, "PBEsol": 136}, "η_in_HSE06": 0.14}, {"nucleus": "⁴⁵Sc", "count": 1, "role": "the defect's own", "place_Å": "-0.24 1.16 1.31", "from_the_nearest_atom_with_the_most_spin_Å": 2.1, "neighbours": "7 O at 2.09 to 2.26 Å", "spin_on_each_atom": {"HSE06": -0.014, "DD-PBE0": -0.013, "r²SCAN": -0.014, "PBEsol": -0.011}, "spin_in_its_sphere_in_HSE06": {"s": -0.002, "p": -0.003, "d": -0.014}, "isotropic_a_MHz": {"HSE06": -15.9, "DD-PBE0": -15.4, "r²SCAN": -17.5, "PBEsol": -11.7}, "core's_part_of_a_in_HSE06_MHz": 1.96, "axial_b_MHz": {"HSE06": -0.66, "DD-PBE0": -0.64, "r²SCAN": -0.55, "PBEsol": -0.39}, "principal_values_in_HSE06_MHz": [-17.2, -15.8, -14.6], "quadrupole_coupling_eQVzz/h_MHz": {"HSE06": -14.1, "DD-PBE0": -14.0, "r²SCAN": -14.0, "PBEsol": -13.4}, "η_in_HSE06": 0.75}, {"nucleus": "¹⁷O", "count": 1, "role": "the one with the most spin in HSE06", "place_Å": "1.08 -0.39 0.79", "neighbours": "1 Hf at 2.10 Å, 1 Sc at 2.10 Å, 1 In at 2.40 Å and 1 O at 2.40 Å", "spin_on_each_atom": {"HSE06": 0.718, "DD-PBE0": 0.702, "r²SCAN": 0.643, "PBEsol": 0.534}, "spin_in_its_sphere_in_HSE06": {"s": 0.011, "p": 0.589}, "isotropic_a_MHz": {"HSE06": -45.7, "DD-PBE0": -43.1, "r²SCAN": -82.1, "PBEsol": -25.2}, "core's_part_of_a_in_HSE06_MHz": 93.2, "axial_b_MHz": {"HSE06": -109, "DD-PBE0": -107, "r²SCAN": -98.8, "PBEsol": -79.7}, "principal_values_in_HSE06_MHz": [-264, 64.0, 62.6], "axis_of_b_in_HSE06": "-0.10 -0.08 0.99", "quadrupole_coupling_eQVzz/h_MHz": {"HSE06": -13.4, "DD-PBE0": -13.2, "r²SCAN": -11.9, "PBEsol": -9.52}, "η_in_HSE06": 0.24}, {"nucleus": "¹⁷O", "count": 1, "place_Å": "0.66 0.28 3.06", "from_the_nearest_atom_with_the_most_spin_Å": 2.4, "neighbours": "2 Hf at 2.05 to 2.07 Å and 1 Sc at 2.15 Å", "spin_on_each_atom": {"HSE06": 0.21, "DD-PBE0": 0.218, "r²SCAN": 0.236, "PBEsol": 0.25}, "spin_in_its_sphere_in_HSE06": {"s": 0.006, "p": 0.183}, "isotropic_a_MHz": {"HSE06": -40.4, "DD-PBE0": -38.7, "r²SCAN": -50.2, "PBEsol": -27.9}, "core's_part_of_a_in_HSE06_MHz": 29.5, "axial_b_MHz": {"HSE06": -34.7, "DD-PBE0": -35.8, "r²SCAN": -38.1, "PBEsol": -38.5}, "principal_values_in_HSE06_MHz": [-110, -6.18, -5.26], "axis_of_b_in_HSE06": "-0.27 0.46 0.85", "quadrupole_coupling_eQVzz/h_MHz": {"HSE06": -3.31, "DD-PBE0": -3.46, "r²SCAN": -3.79, "PBEsol": -3.94}, "η_in_HSE06": 0.53}, {"nucleus": "¹⁷⁷Hf", "count": 1, "place_Å": "2.81 -1.57 0.90", "from_the_nearest_atom_with_the_most_spin_Å": 2.1, "neighbours": "7 O at 2.05 to 2.25 Å", "spin_on_each_atom": {"HSE06": -0.009, "DD-PBE0": -0.009, "r²SCAN": -0.009, "PBEsol": -0.007}, "spin_in_its_sphere_in_HSE06": {"s": -0.001, "p": -0.001, "d": -0.01}, "isotropic_a_MHz": {"HSE06": -18.3, "DD-PBE0": -17.7, "r²SCAN": -18.0, "PBEsol": -13.9}, "axial_b_MHz": {"HSE06": -0.74, "DD-PBE0": -0.7, "r²SCAN": -0.62, "PBEsol": -0.42}, "principal_values_in_HSE06_MHz": [-19.8, -17.8, -17.4], "axis_of_b_in_HSE06": "0.77 -0.60 0.21"}, {"nucleus": "¹⁷O", "count": 1, "place_Å": "2.04 -2.18 -0.94", "from_the_nearest_atom_with_the_most_spin_Å": 2.67, "neighbours": "2 Hf at 2.02 to 2.09 Å and 1 In at 2.10 Å", "spin_on_each_atom": {"HSE06": 0.028, "DD-PBE0": 0.029, "r²SCAN": 0.032, "PBEsol": 0.034}, "spin_in_its_sphere_in_HSE06": {"s": 0.001, "p": 0.026}, "isotropic_a_MHz": {"HSE06": -6.66, "DD-PBE0": -6.38, "r²SCAN": -7.3, "PBEsol": -4.79}, "core's_part_of_a_in_HSE06_MHz": 4.16, "axial_b_MHz": {"HSE06": -5.18, "DD-PBE0": -5.26, "r²SCAN": -5.69, "PBEsol": -5.59}, "principal_values_in_HSE06_MHz": [-17.0, -1.54, -1.42], "axis_of_b_in_HSE06": "-0.52 0.77 0.36", "quadrupole_coupling_eQVzz/h_MHz": {"HSE06": -2.32, "DD-PBE0": -2.3, "r²SCAN": -2.13, "PBEsol": -2.17}, "η_in_HSE06": 0.71}, {"nucleus": "¹⁷O", "count": 1, "place_Å": "1.42 0.46 -2.00", "from_the_nearest_atom_with_the_most_spin_Å": 2.93, "neighbours": "2 Hf at 2.01 to 2.12 Å and 1 In at 2.11 Å", "spin_on_each_atom": {"HSE06": 0.027, "DD-PBE0": 0.028, "r²SCAN": 0.034, "PBEsol": 0.042}, "spin_in_its_sphere_in_HSE06": {"s": 0.001, "p": 0.025}, "isotropic_a_MHz": {"HSE06": -5.37, "DD-PBE0": -5.08, "r²SCAN": -6.61, "PBEsol": -4.04}, "core's_part_of_a_in_HSE06_MHz": 4.06, "axial_b_MHz": {"HSE06": -5.08, "DD-PBE0": -5.19, "r²SCAN": -6.13, "PBEsol": -6.89}, "principal_values_in_HSE06_MHz": [-15.5, -0.39, -0.18], "axis_of_b_in_HSE06": "-0.28 -0.26 0.92", "quadrupole_coupling_eQVzz/h_MHz": {"HSE06": -2.65, "DD-PBE0": -2.63, "r²SCAN": -2.45, "PBEsol": -2.44}, "η_in_HSE06": 0.64}, {"nucleus": "¹⁷⁷Hf", "count": 1, "place_Å": "3.14 -3.68 -1.74", "from_the_nearest_atom_with_the_most_spin_Å": 4.63, "neighbours": "7 O at 2.02 to 2.28 Å", "spin_on_each_atom": {"HSE06": 0.002, "DD-PBE0": 0.002, "r²SCAN": 0.002, "PBEsol": 0.002}, "spin_in_its_sphere_in_HSE06": {"d": 0.001}, "isotropic_a_MHz": {"HSE06": 7.62, "DD-PBE0": 7.94, "r²SCAN": 9.19, "PBEsol": 9.64}, "axial_b_MHz": {"HSE06": 0.87, "DD-PBE0": 0.89, "r²SCAN": 0.97, "PBEsol": 1.06}, "principal_values_in_HSE06_MHz": [9.36, 6.79, 6.7], "axis_of_b_in_HSE06": "-0.61 0.71 0.34"}], "agreement_between_methods": {"about": "Each is against HSE06. The overlap is 1 − Σ|s − s′|/Σ(|s| + |s′|) over all atoms, and is 1 where their spins are the same. The counts and the mean are over the shells above that have a principal value of 5 MHz or more in HSE06, and the mean is of the changes' sizes, in the principal value whose axis lies nearest to that of HSE06's largest. DD-PBE0 has nearly HSE06's share of exact exchange in this host, so their agreement is little test.", "DD-PBE0": {"overlap_of_the_atoms'_spins": 0.99, "shells_with_the_same_sign_of_a": "8 of 8", "same_strongest_shell": true, "mean_change_in_the_largest_principal_value_percent": 2}, "r²SCAN": {"overlap_of_the_atoms'_spins": 0.93, "shells_with_the_same_sign_of_a": "8 of 8", "same_strongest_shell": true, "mean_change_in_the_largest_principal_value_percent": 10}, "PBEsol": {"overlap_of_the_atoms'_spins": 0.82, "shells_with_the_same_sign_of_a": "8 of 8", "same_strongest_shell": true, "mean_change_in_the_largest_principal_value_percent": 21}}, "host_crystal": {"space_group": "P2_1/c", "primitive_cell_Å": ["5.1136 0.0000 -0.0068", "0.0000 5.1816 0.0000", "-0.8647 0.0000 5.2237"], "supercell_matrix": [[-1, 2, -1], [1, 2, 1], [2, -1, -1]], "nearest_image_Å": 12.4}, "run_times": ["a rough start in PBEsol or PBEsol+U, an HSE06 relaxation, and the couplings in HSE06 and then in the three other methods, in VASP (144 atoms): 12,036 s on 16 vCPUs (AMD EPYC)."]}